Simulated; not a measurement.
{"property": "migration barrier of a dopant or an impurity", "host": "Al", "host_structure": "fcc", "guest": "Ta", "defect": "Ta on a site of Al, paired with a vacancy of Al", "definition": "The highest point of the lowest path that was found on which the guest can travel without end in at least one direction, counted from the defect's lowest form (a form is a relaxed local minimum). As for diffusion in equilibrium, the path needn't pass through that form, though a guest that starts there has to get out of it first. Only paths on which the vacancy stays within 4.0 Å of the guest's site count, so the path has any way that the vacancy needs round the guest as well as their exchange. It leaves out the energy to form the vacancy.", "method": "Plane-wave PAW DFT in our DFT code, on the host's r²SCAN lattice, with the supercell fixed and all atoms free. Forms were relaxed from many starts and joined by climbing-image elastic bands, in r²SCAN at 420 eV, in 108 sites with 3×3×3 k-points. In all it took 7 relaxations and 7 bands in r²SCAN. r²SCAN's barrier is from single points on the deciding structures, at 520 eV with 6×6×6 k-points. It has no spin polarisation. There is no zero-point, thermal, spin–orbit or added dispersion term.", "known_errors": "r²SCAN missed 10 measured activation energies of solutes in Cu and Al by 0.23 eV on average (at worst 0.56 too low). No other host was checked. The search can miss a lower form or path. A second one, with other random starts and twice the effort, moved 3 of 97 barriers by over 0.1 eV. VASP, on the same structures, came within 0.02 eV of 18 r²SCAN barriers of closed-shell defects in hosts with a gap, on average, and 0.11 at worst.", "migration_barrier_eV": {"r2SCAN": 2.27}, "r2SCAN_barrier_is_for_travel": "in all three dimensions", "highest_hop_in_which_the_guest_moves": {"top_over_the_lowest_form_eV": {"r2SCAN": 2.27}, "top_over_its_own_lower_end_in_r2SCAN_as_relaxed_eV": 1.91}, "diffusion_by_thermal_vacancies": {"about": "The activation energy is the formation energy, less the binding (positive if they attract), plus the migration barrier, all in r²SCAN.", "r2SCAN_vacancy_formation_eV": 0.79, "r2SCAN_binding_of_the_lowest_pair_eV": 0.14, "r2SCAN_activation_energy_eV": 2.92}, "directions": {"about": "These are r²SCAN's as relaxed, and those by extent count from form A. Directions and planes are in the conventional cell, and stand for their equivalents, which together may span more dimensions than one path does. All but the lowest had a lighter search, and so are upper bounds.", "r2SCAN_barriers_by_extent_of_travel_eV": {"in all three dimensions": 2.34}}, "path": {"about": "Structures and energies here are r²SCAN's as relaxed, before the final single points, and energies count from form A. A letter stands for all of a form's copies by symmetry, and a hop may be taken either way. Up to five of the lowest forms are listed, with those on the path. Other atoms than those named may lie well off their sites.", "forms": {"A": {"r2SCAN_energy_eV": 0.0, "is": "Ta on a site of Al, with a site of Al empty 4.0 Å from its own. Nearest to the guest are 12 Al at 2.79 to 2.81 Å."}, "B": {"r2SCAN_energy_eV": 0.42, "is": "Ta on a site of Al, with a site of Al empty 2.8 Å from its own. Nearest to the guest are 11 Al at 2.77 to 2.79 Å."}}, "hops": [{"hop": 1, "between": ["B", "A"], "largest_moves": "Al by 2.8 Å", "r2SCAN_energies_along_it_eV": [0.42, 0.56, 0.84, 0.95, 0.86, 0.52, 0.12, 0.0]}, {"hop": 2, "between": ["B", "B"], "largest_moves": "Ta by 2.9 Å", "r2SCAN_energies_along_it_eV": [0.42, 0.68, 1.6, 2.34, 1.98, 1.18, 0.58, 0.42], "is_the_highest": true}], "a_sequence_of_hops_that_repeats": [1, 2, 1], "at_the_highest_saddle": "Nearest to the guest are 4 Al at 2.64 Å and 4 Al at 2.98 Å."}, "r2SCAN_as_relaxed_by_sites_in_the_supercell_eV": {"108": 2.34}, "structures": {"about": "The cells are the host's r²SCAN ones. The atoms are those within 4.5 Å of the guest, in Å from it, as r²SCAN relaxed them. The saddle needn't lie beside the lowest form.", "space_group": "Fm-3m (225)", "conventional_cell_ang": [[3.992, 0.0, 0.0], [0.0, 3.992, 0.0], [0.0, 0.0, 3.992]], "supercell_ang": [[0.0, 0.0, 11.975], [11.975, 0.0, 0.0], [0.0, 11.975, 0.0]], "lowest_form": ["Ta 0.00 0.00 0.00", "Al -1.98 -1.97 0.00", "Al -1.98 0.00 1.97", "Al -1.98 0.00 -1.97", "Al -1.98 1.97 0.00", "Al 0.02 -1.98 -1.98", "Al 0.03 -1.98 1.98", "Al 0.02 1.98 1.98", "Al 0.02 1.98 -1.98", "Al 2.00 -1.98 0.00", "Al 2.00 0.00 -1.98", "Al 2.00 0.00 1.98", "Al 2.00 1.98 0.00", "Al 0.02 -4.00 0.00", "Al 0.02 0.00 -4.00", "Al 0.02 0.00 4.00", "Al 0.02 4.00 0.00", "Al 4.05 0.00 0.00"], "highest_saddle": ["Ta 0.00 0.00 0.00", "Al -1.02 1.02 2.21", "Al -1.02 1.02 -2.21", "Al 1.02 -1.02 -2.21", "Al 1.02 -1.02 2.21", "Al -0.91 2.83 0.00", "Al -2.83 0.91 0.00", "Al 2.83 -0.91 0.00", "Al 0.91 -2.83 0.00", "Al -2.92 -1.00 1.97", "Al 1.00 2.92 -1.97", "Al 1.00 2.92 1.97", "Al -2.92 -1.00 -1.97", "Al -1.00 -2.93 1.97", "Al 2.93 1.00 1.97", "Al -1.00 -2.93 -1.97", "Al 2.93 1.00 -1.97", "Al -2.98 -2.98 0.00", "Al 2.98 2.98 0.00", "Al -1.02 -1.02 4.07", "Al 1.02 1.02 4.07", "Al -1.02 -1.02 -4.07", "Al 1.02 1.02 -4.07"]}, "warnings_in_any_run_including_those_set_aside": {"cutoff_below_recommended": "The cutoff of 420 eV is below the recommended 500 eV."}, "run_times": ["a stretch of the search, which is many r²SCAN relaxations and elastic bands, in our DFT code (107 atoms): 3,998 s on 16 vCPUs (AMD EPYC).", "r²SCAN single point, at the higher cutoff and on the finer mesh, in our DFT code, 2 runs (107 atoms): 337 to 442 s each on 16 vCPUs (AMD EPYC).", "r²SCAN relaxation and single point of a cell without the pair, in our DFT code, 3 runs (107 to 108 atoms): 436 to 530 s each on 16 vCPUs (AMD EPYC)."]}